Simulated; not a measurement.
{"formula": "CaCo2Mn4O12", "space_group": "C2", "property": "a calculation that gave no result", "of": {"calculation": "magnetocrystalline anisotropy", "settings": {"functional": "r2SCAN", "self-consistent": false}}, "method": {"name": "magnetocrystalline anisotropy, for the crystal as relaxed in r²SCAN+U+rVV10 (U = 2.3 eV on Co and 1.7 eV on Mn)", "program": "dft"}, "notes": ["The remaining notes are on the crystal's structure and ground state.", "In our tests on oxides, the gap in r²SCAN with a U missed measured ones by 0.5 eV on average, and was about as often too wide as too narrow.", "r²SCAN+U+rVV10 can choose the wrong magnetic order, or give one to a crystal that really has none."], "caution": "The crystal's structure or ground state is in some doubt; see the notes after the results.", "structure": {"cell": {"a": 8.488, "b": 4.894, "c": 10.087, "beta": 98.64}, "sites": [["Ca", "2a", 0, -0.0064, 0], ["Co", "4c", 0.2101, 0.1558, 0.2733], ["Mn", "4c", 0.0435, 0.6535, 0.2781], ["Mn", "4c", 0.1239, 0.1556, 0.722], ["O", "4c", 0.0235, 0.3198, 0.1728], ["O", "4c", 0.0599, 0.9887, 0.3695], ["O", "4c", 0.1065, 0.4888, 0.63], ["O", "4c", 0.1382, 0.8256, 0.8278], ["O", "4c", 0.1898, 0.8208, 0.1728], ["O", "4c", 0.2268, 0.4889, 0.37]], "relaxed_in": "r²SCAN+U+rVV10 (U = 2.3 eV on Co and 1.7 eV on Mn)", "starting_structure": "a calculated one from the Alexandria database"}, "ground_state": {"method": "r²SCAN+U+rVV10", "program": "dft", "energy_above_hull_meV_per_atom": 58, "magnetic_order": "ferromagnetic", "kind_of_order_is_decided_in_this_method": false}, "notes_on_the_results": {"notes": ["The anisotropy is not settled, since the spins' response to spin–orbit coupling comes out unstable. An unstable response may be the method's fault, or the calculated collinear order may be no minimum.", "The remaining notes are on the crystal's structure and ground state.", "The magnetic order is undecided, since the lowest states are too close to rank with confidence."]}, "run_times": {"this_calculation": ["r²SCAN single point with force-theorem magnetic anisotropy, stopped by an error, 3 runs (19 atoms, 50 k-points, spin-polarised): 48 to 75 s each on 16 vCPUs (AMD EPYC), summing to 2.9 min."]}}